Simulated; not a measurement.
{"formula": "SrAgScSe3", "space_group": "C2/m", "property": "refractive index and optical absorption", "method": {"name": "r²SCAN by independent particles, moved to HSE06's gap, without excitons, local fields, phonons or spin–orbit coupling", "program": "dft", "known_error": "In our tests on 54 crystals with direct gaps over 1.2 eV, it missed the refractive index measured below the gap by 3% on average, while Abbe numbers were about a quarter too high, and absorption near the edge was often only half the measured."}, "notes": ["The onsets share the error of HSE06's gap. In our tests on 80 compounds of Cu or Ag, HSE06 missed the measured gap by 0.35 eV on average, and was usually too narrow.", "Coordinates of k are in the reciprocal axes of the conventional cell.", "The remaining notes are on the crystal's structure and ground state.", "r²SCAN puts Cu's and Ag's filled d levels too high, so such a compound's gap is typically 0.6 to 1.1 eV too narrow, and can close."], "caution": "Some of these results are doubtful; see the notes after them.", "values": {"refractive_index_at_long_wavelengths": 2.68, "electronic_permittivity": 7.2, "refractive_index_at_589_nm": 3.08, "refractive_index_at_589_nm_by_polarisation": {"at 6° from c": 2.99, "nearly perpendicular to the bc plane": 3.12, "along b": 3.13}, "birefringence_at_long_wavelengths": 0.029, "birefringence_at_589_nm": 0.133, "abbe_number": null, "onset_of_direct_absorption_at_1_per_μm_eV": 2.08, "onset_above_band_gap_eV": 0.9, "onset_of_direct_absorption_at_10_per_μm_eV": 2.64, "direct_absorption_at_589_nm_per_μm": 1.2, "efficiency_of_an_ideal_solar_cell_0.5_μm_thick_by_direct_absorption_percent": 13.5}, "structure": {"cell": {"a": 17.637, "b": 4.015, "c": 8.555, "beta": 102.65}, "sites": [["Ag", "4i", 0.0267, 0, 0.712], ["Sr", "4i", 0.3663, 0, 0.9274], ["Sc", "4i", 0.3335, 0, 0.415], ["Se", "2a", 0, 0, 0], ["Se", "2d", 0, 0.5, 0.5], ["Se", "4i", 0.1745, 0, 0.3711], ["Se", "4i", 0.1831, 0, 0.8108]], "relaxed_in": "r²SCAN", "starting_structure": "a calculated one from the Open Quantum Materials Database"}, "ground_state": {"method": "r²SCAN", "program": "dft", "energy_above_hull_meV_per_atom": 37, "magnetic_order": "none"}, "notes_on_the_results": {"notes": ["Every transition is moved up by 0.55 eV, which makes the least direct gap 1.27 eV, as in HSE06. The band gap in HSE06 is 1.18 eV, and without phonons nothing is absorbed between the two.", "The transition across r²SCAN's least direct gap, at the zone-boundary point k = (1, 0, 0), is forbidden or nearly so: its Kane energy 2|p|²/m is under 0.01 eV. The first transition at that point whose mean Kane energy is 1 eV or more lies 1.71 eV higher.", "Direct absorption that is under 1 per μm, but can still matter in a thick piece, begins at the least direct gap of 1.27 eV.", "Some polarisation reaches 1 per μm at 1.75 eV, and at 2.40 eV all of them do, a spread of 0.64 eV. The first polarisation lies along b and the last along c, 90° apart. In between, the strongest absorption falls back to 1.0 per μm, at 1.95 eV.", "Up to 8 eV, the mean ε₂, smoothed by 0.1 eV, has peaks of 7.7 at 3.4 eV, 8.4 at 4.7 eV and 7.5 at 5.7 eV.", "Light of 589 nm lies above the direct gap, so the index there is the real part of a complex one, which we haven't tested and which can change fast with the wavelength. The mean index rises by 0.3618 from 656 to 486 nm, for an Abbe number of 5.8, which doesn't count, since the crystal absorbs at or near those wavelengths.", "Sunlight (AM1.5G) offers 41.1 mA/cm² above the band gap of 1.18 eV, of which a film 500 nm thick on a mirror, with no reflection at its front, absorbs 17.0 by direct transitions. With only the radiative loss of a perfect absorber with that gap, a film's efficiency would be 13.5%."]}, "run_times": {"this_property": ["HSE06 single point with band energies (12 atoms, 64 k-points, bands at 2 k-points): 37 s on 16 vCPUs (AMD EPYC).", "r²SCAN single point with independent-particle optics (12 atoms, 120 k-points, 60-point k-mesh for the optics, 163 bands, k·p interpolation between the k-points): 98 s on 4 vCPUs (AMD EPYC).", "r²SCAN single point with independent-particle optics (12 atoms, 120 k-points, 1 k-point for the optics, 39 empty bands): 35 s on 4 vCPUs (AMD EPYC).", "Together these used 19 vCPU-minutes."]}}